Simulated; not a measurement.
{"formula": "EuCo2Al9", "space_group": "P6/mmm", "property": "barrier to an atom's migration", "of": {"atom": "Al", "mechanism": "interstitial", "path": "the easiest that leads in all three directions"}, "method": {"name": "r²SCAN in a supercell, on paths from nudged elastic bands in the learned potential PET-OMat", "program": "The DFT code, with UPET 0.3.1 and ASE 3.30 for the paths", "known_error": ""}, "notes": ["The barrier is the least energy, above the lowest form of one isolated interstitial, at which the hops that were found join into one network in three directions. The energy to make the interstitial, its binding to other defects, and zero-point motion are left out.", "The supercell has 72 atoms and repeats every 11.0 Å, with the crystal's lattice held. The interstitial is neutral, since the crystal is a metal.", "The potential's own figures, the hops' lengths and the size corrections come from structures that the learned potential PET-OMat relaxed and DFT didn't. The potential was trained on PBE.", "Each energy has its own size correction, for the strain between the defect and its periodic copies, which the potential finds in a cell of 288 atoms.", "PET-OMat takes no spins as input, and learned mostly from parallel ones.", "An element's sites are numbered in the order in which the structure lists them.", "The search follows a limited number of forms and hops, and can miss a lower path.", "Fixed settings of the search for hops, unless a run says otherwise: BFGS relaxes the defect's forms to 0.015 eV/Å or for 150 steps, whichever comes first. Each hop is first relaxed halfway along, in up to 5 of the roomiest ways past the atoms in between. Only hops that may bear on a barrier, and a few more, get a band, by one of those ways. Another way gets one only if its middle lies below that band's top, so a lower way can be missed. A band starts with 5 to 9 images between its ends, and has springs of 1 eV/Å² and the improved tangent. FIRE moves it to 0.3 eV/Å or for 25 steps, and then, with its top image climbing and looser limits for the others, to 0.04 eV/Å or for 80 steps. A band that passes a resting place is split there. A top image that hasn't settled is then moved on its own, by BFGS. A hop is given up if its ends relax to other places, if over 0.12 eV/Å is left on its top image, or if an atom jumps over 2.2 Å between images. In a larger cell BFGS relaxes each form and saddle to 0.01 eV/Å or for 110 steps, with a saddle kept from moving along its unstable mode, or along its band if none is found. It counts as lost there if its fastest atom's distance to one of its 4 nearest neighbours changes by over 0.3 Å. Any band still running 120 minutes into the search is stopped, and so is any relaxation at 180 minutes.", "Fixed settings of the denser bands in PET-OMat: up to 12 hops that still have no saddle, and may decide the easiest path or the barrier that was asked for, get such bands from two starts, and keep the lower. Those have 7 to 35 images between their ends, whatever number the run has set, and springs of 5 eV/Å². FIRE moves them whole for up to 250 steps, and only then do their top images climb, by BFGS. They are given up 220 minutes into the search, and in this potential the search's other two limits on time are 180 minutes longer than usual.", "Fixed settings of DFT's correction of a hop: it takes up to 10 quasi-Newton steps, which start from the potential's force constants and move no atom over 0.2 Å. They end once the next is predicted to change the energy by under 0.02 eV, or 0.06 after the last that is allowed, and that change is added. A saddle whose first forces reach 0.15 eV/Å (rms) is also tested by a step off it, if any step is left.", "The remaining notes are on the crystal's structure and ground state.", "r²SCAN puts Eu's filled 4f levels too high, which narrows the gap of a compound of divalent Eu or closes it, and its volume can be 5% too small.", "r²SCAN can choose the wrong magnetic order in a metal."], "caution": "The crystal's structure or ground state is in some doubt; see the notes after the results.", "structure": {"cell": {"a": 7.818, "c": 3.882}, "sites": [["Eu", "1a", 0, 0, 0], ["Co", "2c", "1/3", "2/3", 0], ["Al", "3f", 0.5, 0, 0], ["Al", "6m", 0.2141, 0.4282, 0.5]], "relaxed_in": "r²SCAN", "starting_structure": "a measured one from the Crystallography Open Database"}, "values": {"barrier_in_all_three_directions_eV": 1.06, "hops_calculated_in_DFT": [{"between": "two like forms of the interstitial", "atoms_move_by_Å": [2.44, 2.41, 1.23, 1.23], "saddle_above_the_lowest_form_eV": 1.06}, {"between": "two like forms of the interstitial", "atoms_move_by_Å": [2.44, 2.42, 1.23, 1.23], "saddle_above_the_lowest_form_eV": 1.06}], "neighbours_of_the_atom_that_moves_farthest": {"at_the_limiting_saddle": "1 Co at 2.38 Å and 6 Al at 2.54 to 2.85 Å", "nearest_other_atom_there": "Eu at 2.99 Å", "nearest_Co_there_had_they_not_moved": "2.29 Å"}, "size_correction_in_the_barrier_eV": -0.01, "by_the_learned_potential_alone": {"barrier_in_all_three_directions_eV": 0.95, "energies_along_the_limiting_hop_without_size_correction_eV": [0.0, 0.35, 0.88, 0.97, 0.77, 0.28, 0.0], "limiting_hop_bows_by_Å": 0.6}}, "ground_state": {"method": "r²SCAN", "program": "dft", "energy_above_hull_meV_per_atom": 0, "magnetic_order": "ferromagnetic", "kind_of_order_is_decided_in_this_method": false}, "notes_on_the_results": {"notes": ["As the potential relaxes it, without DFT, the interstitial is a pair of Al atoms 2.47 Å apart, in place of one on a site of Al1.", "For the interstitial, DFT's energy is that of a structure which the potential relaxed and DFT didn't, since DFT's forces on it were already small. The path also needs 1 other kind of hop, with a lower saddle, which this calculation left to the potential.", "The supercell's net moment is 43.3 μB with the interstitial at rest, and 42.1 at the saddle. Each was started from one pattern of spins, and other states of the spins or orbitals, which weren't searched, could shift the barrier.", "On the potential's interstitial and saddle, r²SCAN found forces of 0.07 eV/Å (rms). Relaxing the saddle in r²SCAN moved atoms by up to 0.11 Å. That took 1 step for the saddle.", "Of 8 candidate hops, the potential has a finished band for 5. The search dropped 1 of the 8 beforehand, for lying over about 5 eV halfway or for sliding to another resting place. With no correction for the cell's size, it has the limiting hop's top at 0.97 eV. The lowest hop that this calculation left to the potential is one in which 3 atoms move together, by 2.67, 1.23 and 1.23 Å, with its top at 0.51 eV. Those with no finished band include one in which 3 atoms move, by 3.88, 1.23 and 1.23 Å, whose roughly relaxed middle lies at 2.68 eV.", "The easiest path, which crosses the crystal in the ab plane, takes 0.51 eV, by a calculation that rests partly on structures which only the potential relaxed.", "In the supercell the potential has 0.51 eV for the saddle that limits its own easiest path, and on the same structures, with no atom moved, a second potential, MACE-MPA-0, has 0.51 eV.", "The remaining notes are on the crystal's structure and ground state.", "The magnetic order is undecided, since the lowest states are too close to rank with confidence."]}, "run_times": {"this_property": ["The learned potential PET-OMat, relaxations and nudged elastic bands for an interstitial's hops, then single points of the smaller cell in MACE-MPA-0 (73 atoms, at least 5 paths, minima and saddles relaxed again with 289 atoms): 11 min on 16 vCPUs (AMD EPYC).", "The learned potential PET-OMat, finite-difference Hessian to precondition DFT's steps, 3 runs (73 atoms): 46 to 56 s each on 4 vCPUs (AMD EPYC), summing to 2.5 min.", "r²SCAN single point, 5 runs (73 atoms, 50 k-points, spin-polarised): 93 s to 2.5 min each on 16 vCPUs (AMD EPYC), summing to 9.7 min.", "Together these used 5.6 vCPU-hours."]}}